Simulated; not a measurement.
{"material": "amorphous AlN", "defect": "Ru in place of Al", "method": "These results are calculated by density functional theory, in the hybrid HSE06 unless a key names another functional. The film is modelled by 6 periodic cells, with no surface, which were chosen from 12 for a low energy and a wide gap. First the learned potential PET-MAD-S 1.6 quenched them from the melt at about 100 K/ps, with springs to keep hot anions from pairing. r²SCAN then aged each by keeping whichever of over 100 local disturbances lowered it, and r²SCAN+rVV10 relaxed it to zero stress. Plain r²SCAN then relaxed its atoms once more. Each site is a random Al atom of a cell. The film only relaxes about the defect, and isn't melted or annealed with it, so an impurity that was there during growth may be bonded otherwise. Our plane-wave PAW DFT code relaxed each charge at fixed volume and spin, first in r²SCAN (500 eV) from distorted starts and from the neighbouring charges' structures, and then in HSE06 (450 eV) from the best of those, at the k-point (¼, ¼, ¼), with Γ too for the band edges. Spin–orbit coupling and zero-point motion are left out. Charged cells have Kumagai and Oba's correction, and vertical levels that of Gake et al., both in our own code, with the film's dielectric constants from perturbation theory in r²SCAN, at Γ in one to three of its cells.", "known_error": "In our tests, mostly on vacancies, H and main-group guests in oxides and nitrides, a site's thermodynamic level in HSE06 moved by 0.05 eV in VASP at the same structures (root mean square), by 0.2 in a cell four times as large, and by 0.2 with 60% more starts, which moved a mean of six sites by 0.1. Most hardly moved, and a few by 1 eV or more. Those starts moved HSE06's vertical levels by 0.4 eV, and formation energies in both HSE06 and r²SCAN by 0.2, apart from two sites in Si₃N₄. Where we compared them, HSE06's gaps of such cells lay from about 1.5 eV under measured ones (SiO₂ and AlN) to about 1 over (Nb₂O₅), so whether a level near an edge is in a real film's gap isn't settled.", "check_against_measurements": "We found no measured level of an identified defect in an amorphous nitride. In HSE06, eleven vertical levels in amorphous oxides were 0.9 eV from measured absorption, photoemission and detrapping energies (root mean square), which misses our bar of 0.6, though an absorption also has the attraction that these leave out. The error in a change was 1.2 eV, against 2.1 for predicting none. HSE06's thermodynamic levels in two silicate glasses failed against redox potentials in melts: under 80% of pairs were in order, and changes were worse than predicting none. A melt compensates each charge and these cells don't, and the errors follow the defect's charge, by about 1 eV for each unit.", "definitions": "A level is the Fermi level at which two relaxed charges are equal in energy, whatever barrier lies between them. A vertical level keeps the atoms of its first charge, and has no attraction between electron and hole. Each method's edges are its own highest filled and lowest empty levels of the same cell with nothing added. They can be tail states, and they and the film's own traps can lie on the miscoordinated atoms that a fast quench leaves. U is the level at which a charge gains an electron less that at which it loses one. It is given only at sites where every carrier is on or beside the defect, and the spin on the Ru changes in both steps with no bond between anions made or broken, so its mean needn't be the difference of the mean levels. A carrier counts as spread if under about half of it lies in a sphere of 15 atoms' volume. So small a cell can't hold a shallow, hydrogen-like state. A state with no unpaired electron is spin-restricted. Each method has its own state of each charge, which is the lowest that it found, except that one with a spread carrier has to be 0.7 eV lower to count, and one with a carrier trapped elsewhere 0.5 eV. Charges that weren't tried can be lower, as the film itself can trap further carriers. A bond is any contact within 0.45 Å of the covalent radii's sum that no third atom bridges at over 80°. Formation energies have the Fermi level at the method's own valence edge, and exchange atoms with hcp Ru and fcc Al. They leave out what the glass itself gained, where undoing the defect shows a gain. If the Ru held all the change, its formal valence would be the charge plus 3. An atom's spin or share is that in its Voronoi cell.", "charges_tried": ["+3", "+2", "+1", "0", "−1"], "site": "3 of 6", "place_angstrom": [8.4, 3.54, 5.39], "bonds_of_the_Al_that_was_there_in_r2scan": "N at 1.85, N at 1.90, N at 1.97, N at 2.07 Å", "the_host_cells_atoms_by_number_of_bonds_in_r2scan": {"Al": {"4": 52, "5": 2}, "N": {"3": 3, "4": 48, "5": 3}}, "structure_before_relaxing_made_from_the_r2scan_host": {"lattice_angstrom": [[10.705, 0.008, -0.05], [0.007, 10.596, -0.036], [-0.052, -0.034, 10.426]], "positions_angstrom": {"Al1": [0.18, 5.6, 6.19], "Al2": [9.74, 8.95, 0.03], "Al3": [0.81, 7.41, 4.49], "Al4": [8.64, 6.79, 5.51], "Al5": [7.85, 10.58, 8.71], "Al6": [9.98, 5.23, 3.28], "Al7": [3.62, 3.82, 0.92], "Al8": [7.0, 4.4, 2.62], "Al9": [1.84, 9.58, 0.05], "Al10": [10.07, 8.92, 7.12], "Al11": [5.59, 8.86, 8.34], "Al12": [6.46, 2.64, 7.84], "Al13": [5.96, 7.33, 3.9], "Al14": [3.19, 8.7, 2.7], "Al15": [0.47, 6.68, 9.17], "Al16": [4.3, 9.15, 5.43], "Al17": [2.91, 1.41, 4.51], "Al18": [7.41, 5.04, 7.98], "Al19": [2.12, 4.31, 3.84], "Al20": [-0.01, 2.29, 3.28], "Al21": [10.33, 1.39, 9.77], "Al22": [5.8, 7.03, 6.64], "Al23": [6.03, 1.78, 0.34], "Al24": [1.86, 9.56, 5.66], "Al25": [9.73, 3.55, 8.34], "Al26": [4.44, 5.4, 8.62], "Al27": [6.27, 4.8, 10.29], "Al28": [8.94, 8.24, 2.96], "Al29": [2.64, 1.92, 9.81], "Al30": [7.32, 9.58, 5.58], "Al31": [3.19, 8.3, 8.06], "Al32": [1.85, 4.06, 8.41], "Al33": [8.57, 0.94, 3.85], "Al34": [0.53, 4.23, 0.77], "Al35": [9.81, 0.95, 6.47], "Al36": [3.13, 6.24, 6.01], "Al37": [1.28, 0.94, 7.89], "Al38": [5.68, 10.45, 3.06], "Al39": [5.76, 1.91, 4.73], "Al40": [3.64, 7.24, 0.07], "Al41": [3.62, 3.23, 6.63], "Al42": [4.62, 9.96, 0.2], "Al43": [8.93, 6.2, 0.75], "Al44": [4.25, 5.97, 2.02], "Al45": [0.58, 10.03, 2.76], "Al46": [4.13, 0.78, 7.37], "Al47": [8.62, 3.26, 1.11], "Al48": [0.91, 7.22, 1.64], "Al49": [5.06, 4.71, 4.13], "Al50": [3.23, 1.11, 2.06], "Al51": [6.83, 8.67, 0.51], "Al52": [8.11, 7.39, 8.66], "Al53": [8.48, 0.32, 1.46], "N54": [9.85, 3.17, 10.23], "N55": [0.58, 10.27, 6.71], "N56": [6.72, 3.4, 0.99], "N57": [0.59, 3.99, 2.74], "N58": [9.0, 1.91, 2.27], "N59": [4.45, 5.41, 0.15], "N60": [7.79, 5.81, 9.69], "N61": [6.46, 10.6, 1.27], "N62": [7.19, 8.9, 9.14], "N63": [4.9, 6.19, 5.27], "N64": [6.61, 1.32, 9.07], "N65": [4.46, 1.24, 3.45], "N66": [10.4, 7.02, 3.04], "N67": [0.54, 9.0, 1.15], "N68": [2.75, 3.11, 5.08], "N69": [5.2, 2.13, 6.54], "N70": [2.11, 7.81, 9.44], "N71": [4.82, 8.82, 3.64], "N72": [5.82, 8.92, 6.45], "N73": [8.43, 8.01, 1.15], "N74": [1.66, 8.97, 3.89], "N75": [5.11, 8.23, 0.43], "N76": [7.69, 7.96, 4.39], "N77": [6.9, 0.4, 4.43], "N78": [9.37, 5.09, 5.05], "N79": [5.91, 5.89, 2.78], "N80": [3.18, 10.01, 1.32], "N81": [4.1, 2.0, 0.57], "N82": [2.02, 3.67, 10.25], "N83": [10.42, 1.91, 7.93], "N84": [4.74, 7.16, 8.19], "N85": [9.12, 0.07, 10.19], "N86": [3.3, 0.11, 5.81], "N87": [2.81, 7.11, 1.82], "N88": [0.28, 5.02, 7.99], "N89": [6.64, 3.56, 4.31], "N90": [1.51, 1.14, 3.07], "N91": [8.14, 3.51, 7.27], "N92": [2.87, 8.1, 6.28], "N93": [10.35, 7.49, 5.97], "N94": [7.57, 6.6, 7.03], "N95": [9.39, 10.05, 2.99], "N96": [3.17, 4.89, 7.42], "N97": [8.66, 4.9, 2.04], "N98": [3.66, 4.38, 2.74], "N99": [1.35, 0.59, 9.76], "N100": [5.85, 4.27, 8.54], "N101": [9.58, 2.03, 4.94], "N102": [4.12, 9.98, 8.68], "N103": [2.76, 2.12, 7.95], "N104": [9.89, 8.01, 8.79], "N105": [0.11, 6.04, 0.43], "N106": [8.57, 10.18, 6.89], "N107": [1.65, 5.79, 4.98], "Ru108": [8.4, 3.54, 5.39]}}, "gap_in_hse06_ev": 3.42, "gap_in_r2scan_ev": 2.65, "levels": [{"charges": "+3/+2", "above_valence_edge_in_hse06_ev": 0.29, "below_conduction_edge_in_hse06_ev": 3.14, "above_valence_edge_in_r2scan_ev": -0.23, "notes_on_hse06": ["Here a carrier lies mainly on the film's atoms beyond the defect's first neighbours at charge +3, in a trap that the film has anyway or that the defect made."]}, {"charges": "+2/+1", "above_valence_edge_in_hse06_ev": -0.01, "below_conduction_edge_in_hse06_ev": 3.43, "above_valence_edge_in_r2scan_ev": -0.36, "notes_on_hse06": ["Here it lies below the valence edge, so charge +2 is at best metastable."]}, {"charges": "+1/0", "above_valence_edge_in_hse06_ev": 1.29, "below_conduction_edge_in_hse06_ev": 2.13, "above_valence_edge_in_r2scan_ev": 0.8}, {"charges": "0/−1", "above_valence_edge_in_hse06_ev": 2.2, "below_conduction_edge_in_hse06_ev": 1.22, "above_valence_edge_in_r2scan_ev": 1.75}, {"charges": "+3/+1", "above_valence_edge_in_hse06_ev": 0.14, "below_conduction_edge_in_hse06_ev": 3.29, "above_valence_edge_in_r2scan_ev": -0.29, "notes_on_hse06": ["Here a carrier lies mainly on the film's atoms beyond the defect's first neighbours at charge +3, in a trap that the film has anyway or that the defect made."]}], "vertical_levels": [{"from_charge": "+2", "to_charge": "+1", "above_valence_edge_in_hse06_ev": 0.69, "below_conduction_edge_in_hse06_ev": 2.74}, {"from_charge": "+1", "to_charge": "0", "above_valence_edge_in_hse06_ev": 2.13, "below_conduction_edge_in_hse06_ev": 1.29}, {"from_charge": "0", "to_charge": "+1", "above_valence_edge_in_hse06_ev": 0.49, "below_conduction_edge_in_hse06_ev": 2.93}, {"from_charge": "0", "to_charge": "−1", "above_valence_edge_in_hse06_ev": 3.05, "below_conduction_edge_in_hse06_ev": 0.38}, {"from_charge": "−1", "to_charge": "0", "above_valence_edge_in_hse06_ev": 1.07, "below_conduction_edge_in_hse06_ev": 2.36}], "u_by_charge_in_hse06_ev": {"+1": 1.3, "0": 0.91}, "states_in_hse06": [{"charge": "+3", "unpaired_electrons": 2, "carriers": "some trapped elsewhere in the film", "lowest_of_the_charges_tried_at_fermi_levels": "below 0.14 eV", "formation_energy_in_r2scan_ev": 5.74, "correction_included_in_hse06_ev": 1.96, "bonds_of_the_added_Ru": "N at 1.90, N at 1.90, N at 1.91, N at 1.97 Å", "atoms_with_most_spin": [{"atom": "N75", "spin": 0.77, "from_the_added_atom_angstrom": 7.7, "bonds": "Al at 1.85, Al at 1.87, Al at 1.91 Å"}, {"atom": "Ru108", "spin": 0.63}], "other_minima": [{"uncorrected_energy_over_this_in_hse06_ev": 1.04, "unpaired_electrons": 0, "carriers": "on or beside the defect"}], "unpaired_electrons_tried_in_either_method": [0, 2], "starts": {"HSE06": 3, "r²SCAN": 21}, "largest_force_ev_per_angstrom": 0.021, "relaxed_positions_of_atoms_that_moved_over_0.15_angstrom": {"Al42": [4.6, 10.14, 0.06], "Al49": [4.79, 4.57, 4.14], "N68": [3.24, 3.31, 4.94], "N98": [3.57, 4.35, 2.6]}}, {"charge": "+2", "unpaired_electrons": 1, "carriers": "on or beside the defect", "formation_energy_in_r2scan_ev": 5.51, "correction_included_in_hse06_ev": 1.13, "bonds_of_the_added_Ru": "N at 1.89, N at 1.91, N at 1.91, N at 1.97 Å", "atoms_with_most_spin": [{"atom": "Ru108", "spin": 0.62}], "other_minima": [{"uncorrected_energy_over_this_in_hse06_ev": 0.2, "unpaired_electrons": 3, "carriers": "some trapped elsewhere in the film"}, {"uncorrected_energy_over_this_in_hse06_ev": 0.5, "unpaired_electrons": 3}], "unpaired_electrons_tried_in_either_method": [1, 3], "starts": {"HSE06": 3, "r²SCAN": 22}, "largest_force_ev_per_angstrom": 0.008, "relaxed_positions_of_atoms_that_moved_over_0.15_angstrom": {"Al49": [4.78, 4.59, 4.13], "N68": [3.24, 3.31, 4.94], "N98": [3.57, 4.38, 2.61]}}, {"charge": "+1", "unpaired_electrons": 0, "carriers": "on or beside the defect", "lowest_of_the_charges_tried_at_fermi_levels": "above 0.14 eV and below 1.29 eV", "formation_energy_in_r2scan_ev": 5.16, "correction_included_in_hse06_ev": 0.37, "bonds_of_the_added_Ru": "N at 1.95, N at 1.98, N at 2.00, N at 2.00 Å", "other_minima": [{"uncorrected_energy_over_this_in_hse06_ev": 0.48, "unpaired_electrons": 2}, {"uncorrected_energy_over_this_in_hse06_ev": 0.81, "unpaired_electrons": 4}], "unpaired_electrons_tried_in_either_method": [0, 2, 4], "starts": {"HSE06": 3, "r²SCAN": 23}, "largest_force_ev_per_angstrom": 0.008, "relaxed_positions_of_atoms_that_moved_over_0.15_angstrom": {"Al49": [4.86, 4.59, 4.15], "N68": [3.17, 3.28, 4.96], "Ru108": [8.31, 3.46, 5.3]}}, {"charge": "0", "unpaired_electrons": 1, "carriers": "on or beside the defect", "lowest_of_the_charges_tried_at_fermi_levels": "above 1.29 eV and below 2.20 eV", "formation_energy_in_r2scan_ev": 5.96, "bonds_of_the_added_Ru": "N at 2.00, N at 2.04, N at 2.10, N at 2.17 Å", "atoms_with_most_spin": [{"atom": "Ru108", "spin": 0.78}], "other_minima": [{"uncorrected_energy_over_this_in_hse06_ev": 0.31, "unpaired_electrons": 3}, {"uncorrected_energy_over_this_in_hse06_ev": 0.36, "unpaired_electrons": 3}, {"uncorrected_energy_over_this_in_hse06_ev": 0.37, "unpaired_electrons": 5}], "unpaired_electrons_tried_in_either_method": [1, 3, 5], "starts": {"HSE06": 6, "r²SCAN": 14}, "largest_force_ev_per_angstrom": 0.043, "relaxed_positions_of_atoms_that_moved_over_0.15_angstrom": {"N89": [6.44, 3.57, 4.21], "N101": [9.77, 1.93, 4.95], "Ru108": [8.32, 3.4, 5.28]}}, {"charge": "−1", "unpaired_electrons": 4, "carriers": "on or beside the defect", "lowest_of_the_charges_tried_at_fermi_levels": "above 2.20 eV", "formation_energy_in_r2scan_ev": 7.7, "correction_included_in_hse06_ev": 0.03, "bonds_of_the_added_Ru": "N at 2.14, N at 2.16, N at 2.19, N at 2.28 Å", "atoms_with_most_spin": [{"atom": "Ru108", "spin": 3.08}, {"atom": "N78", "spin": 0.16, "from_the_added_atom_angstrom": 2.1, "bonds": "Al at 1.84, Al at 1.86, Al at 1.87, Ru at 2.14 Å"}, {"atom": "N91", "spin": 0.16, "from_the_added_atom_angstrom": 2.2, "bonds": "Al at 1.80, Al at 1.84, Al at 1.92, Ru at 2.16 Å"}, {"atom": "N89", "spin": 0.14, "from_the_added_atom_angstrom": 2.2, "bonds": "Al at 1.85, Al at 1.86, Al at 1.86, Ru at 2.19 Å"}], "other_minima": [{"uncorrected_energy_over_this_in_hse06_ev": 0.09, "unpaired_electrons": 2}, {"uncorrected_energy_over_this_in_hse06_ev": 0.54, "unpaired_electrons": 0}], "unpaired_electrons_tried_in_either_method": [0, 2, 4], "starts": {"HSE06": 3, "r²SCAN": 12}, "largest_force_ev_per_angstrom": 0.028, "relaxed_positions_of_atoms_that_moved_over_0.15_angstrom": {"N89": [6.39, 3.54, 4.14], "N91": [8.17, 3.47, 7.47], "N101": [9.84, 1.82, 4.91], "Ru108": [8.24, 3.39, 5.31]}}]}